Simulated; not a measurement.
{"material": "amorphous Sn₄₂Ga₃₅Zn₂₃ oxide", "family": "amorphous oxide semiconductors", "design": {"base": "Sn", "second": "Zn", "second_percent": 23, "third": "Ga", "third_percent": 35, "fourth": null, "fourth_percent": 0}, "nominal_atomic_percent": {"Ga": 13.49, "O": 61.46, "Sn": 16.18, "Zn": 8.86}, "method": "One cell of this glass, which learned potentials quenched from the melt and DFT then relaxed. One cell's values scatter about the glass's. Springs kept the hot anions from pairing. So fast a quench leaves more disorder than a real glass has, and the composition may really crystallise or unmix. VASP then calculated the cells in r²SCAN+rVV10 at one k-point, without spin. A cell counts as relaxed if no force is over 0.15 eV/Å. A learned potential proposes how the ions follow a strain or a field, and directions in which it slides are pinned. That can leave one cell's modulus a fifth too high. The moduli are Voigt's averages, an upper bound. Neighbours are counted within 1.32 times the cation's usual distance to its three nearest anions, and their means are over the cations. The mean bond length averages each kind of bond's median. The formation energy is from the elements' crystals and molecules, whose runs had their own cutoff and k-meshes, with no correction. The electrons' responses are plain r²SCAN's. ε∞ is from our DFT code, by perturbation theory on a 3×3×3 mesh, with the cells as VASP had relaxed them. The ions' part of κ is VASP's, with Born charges from a finite field at one k-point. The spectrum is VASP's, of independent electrons on a 3×3×3 mesh, with the empty bands raised by HSE06's shift. Tauc's line is fitted where α is 30,000 to 200,000 per cm, and no gap is given where it ends well below the cells' lowest transitions. The index is at 633 nm, from our DFT code's ε∞, with that spectrum's dispersion.", "check_against_measurements": {"summary": "Against measurements on dense films and bulk glasses of oxides and oxynitrides, this method's mean error, and its root-mean-square error in a change, were: density 1% low and 5% (45 cases); Young's modulus 18% low and 21% (29 cases); index 1% high and 3% (34 cases); dielectric constant κ 3% low and 37% (76 cases); Tauc gap 13% low and 23% (31 cases, and 1 with no value). Over amorphous materials of all sorts, they were 1% high and 2% for 50 bond lengths, and 1% high and 13% for 53 coordination numbers. No formation energy or thermal conductivity was compared. Those cases had ε∞ from VASP's finite field at one k-point, so the index and κ with our DFT code's ε∞ haven't been compared with measurements.", "properties": {"density": {"bar": "met", "least_change_taken_as_resolved": "12%"}, "Young's modulus": {"bar": "missed, with an error in a change of 21% (23% among films), against a bar of 11% and 64% for predicting no change", "least_change_taken_as_resolved": "26%"}, "refractive index": {"bar": "missed, with an error in a change of 4.1% among films, against a bar of 3.5% and 19% for predicting no change", "least_change_taken_as_resolved": "7%"}, "dielectric constant κ": {"bar": "missed, with an error in a change of 37% (45% among films), against a bar of 15% and 90% for predicting no change", "least_change_taken_as_resolved": "57%"}, "mean bond length": {"bar": "missed, with an error in a change of 2.7% among films, against a bar of 2% and 22% for predicting no change", "least_change_taken_as_resolved": "4%"}, "mean coordination number": {"bar": "missed, with an error in a change of 13% (15% among films), against a bar of 10% and 69% for predicting no change", "least_change_taken_as_resolved": "17%"}}}, "atoms_in_the_cell": {"Ga": 14, "O": 64, "Sn": 17, "Zn": 9}, "density_g_per_cm3": 6.253, "youngs_modulus_gpa": 130.797, "mean_coordination": 5.275, "mean_bond_length_angstrom": 2.011, "formation_energy_ev_per_atom": -1.824, "static_dielectric_constant": 14.623, "refractive_index": 2.097, "bulk_modulus_gpa": 127.772, "shear_modulus_gpa": 49.195, "electronic_dielectric_constant": 4.208, "hse06_gap_between_levels_at_gamma_ev": 2.649, "failures": [], "structure_from_the_learned_potential": {"cubic_cell_side_angstrom": 10.712, "positions_angstrom": {"Ga": [[6.482, 6.967, 0.054], [1.127, 6.048, 10.373], [1.439, 8.232, 3.501], [2.326, 3.77, 8.478], [10.2, 6.392, 2.388], [1.77, 3.089, 5.449], [9.081, 9.716, 5.931], [9.962, 3.066, 7.133], [9.866, 3.491, 3.482], [3.672, 8.181, 5.406], [6.519, 2.161, 0.237], [4.03, 4.604, 0.232], [7.438, 0.682, 8.141], [7.819, 1.751, 5.158]], "O": [[6.43, 6.377, 1.926], [8.278, 0.78, 1.05], [3.726, 4.858, 7.747], [4.962, 6.056, 9.993], [5.219, 8.4, 8.369], [5.448, 8.292, 3.553], [8.881, 4.514, 7.417], [0.767, 6.839, 1.206], [3.613, 5.69, 1.696], [0.292, 9.808, 3.375], [3.326, 3.004, 1.264], [2.662, 7.715, 6.941], [7.506, 8.542, 10.666], [5.065, 9.473, 5.768], [2.187, 2.421, 3.688], [10.335, 5.072, 9.782], [5.166, 8.464, 0.701], [9.042, 4.888, 2.223], [3.294, 10.668, 7.278], [3.901, 0.56, 4.032], [6.276, 0.475, 9.828], [1.289, 9.884, 9.107], [10.638, 6.667, 7.043], [4.916, 6.741, 6.147], [7.941, 8.369, 5.174], [7.56, 9.916, 7.037], [2.595, 2.024, 8.923], [1.973, 0.698, 1.781], [0.008, 9.675, 6.78], [3.123, 7.14, 3.857], [6.154, 1.19, 4.788], [8.906, 0.312, 4.599], [8.067, 3.167, 3.99], [3.605, 10.503, 10.441], [7.53, 6.799, 7.463], [5.049, 3.996, 3.748], [5.544, 1.136, 1.542], [1.077, 3.81, 7.177], [5.102, 3.179, 10.036], [2.331, 4.631, 10.11], [10.506, 10.269, 0.618], [8.101, 2.666, 9.84], [2.471, 4.866, 5.066], [2.486, 8.701, 1.906], [0.741, 4.359, 2.562], [5.725, 1.359, 7.623], [6.107, 4.06, 6.529], [7.399, 5.892, 4.364], [10.534, 3.732, 5.184], [3.63, 2.731, 6.074], [9.093, 7.851, 2.358], [7.873, 5.82, 10.096], [7.344, 9.775, 2.678], [8.462, 1.867, 6.863], [10.638, 1.814, 8.448], [10.507, 2.804, 0.435], [2.163, 7.248, 9.364], [10.194, 7.738, 9.3], [7.048, 3.657, 1.24], [8.843, 10.61, 9.106], [1.228, 1.277, 5.809], [10.403, 1.783, 2.886], [2.269, 9.314, 4.789], [0.455, 6.721, 3.962]], "Sn": [[9.179, 6.198, 8.467], [1.474, 0.7, 7.752], [6.851, 4.546, 3.003], [9.65, 1.266, 10.208], [4.562, 0.919, 6.022], [4.407, 4.646, 5.684], [4.207, 7.531, 2.156], [1.817, 0.401, 3.975], [1.356, 2.63, 1.78], [3.927, 6.818, 8.346], [1.849, 9.891, 0.425], [9.351, 10.689, 2.605], [0.913, 8.217, 7.89], [6.45, 8.271, 6.692], [7.402, 7.707, 3.336], [8.837, 4.248, 0.239], [6.479, 10.076, 0.801]], "Zn": [[4.535, 10.207, 8.791], [0.603, 5.606, 5.642], [3.745, 1.688, 10.532], [4.334, 2.214, 2.938], [2.296, 5.384, 3.157], [7.574, 5.247, 6.182], [5.706, 10.247, 3.827], [5.574, 3.289, 8.173], [9.269, 9.045, 10.258]]}}, "structure_relaxed_by_dft": {"cubic_cell_side_angstrom": 10.695, "positions_angstrom": {"Ga": [[6.466, 6.947, 0.045], [1.138, 6.045, 10.369], [1.431, 8.212, 3.493], [2.328, 3.749, 8.471], [10.196, 6.373, 2.381], [1.757, 3.088, 5.439], [9.08, 9.714, 5.918], [9.945, 3.068, 7.119], [9.843, 3.497, 3.468], [3.665, 8.177, 5.398], [6.528, 2.138, 0.25], [4.042, 4.579, 0.228], [7.427, 0.685, 8.135], [7.789, 1.76, 5.154]], "O": [[6.4, 6.366, 1.928], [8.256, 0.819, 1.045], [3.723, 4.849, 7.736], [4.964, 6.033, 9.963], [5.22, 8.39, 8.362], [5.45, 8.297, 3.535], [8.864, 4.514, 7.419], [0.789, 6.861, 1.216], [3.607, 5.676, 1.682], [0.278, 9.795, 3.363], [3.331, 2.994, 1.263], [2.66, 7.69, 6.933], [7.486, 8.526, 10.644], [5.062, 9.462, 5.756], [2.173, 2.426, 3.677], [10.327, 5.067, 9.774], [5.141, 8.438, 0.688], [9.022, 4.878, 2.21], [3.267, 10.633, 7.251], [3.877, 0.551, 4.022], [6.265, 0.475, 9.817], [1.286, 9.87, 9.109], [10.629, 6.661, 7.044], [4.923, 6.73, 6.139], [7.956, 8.348, 5.167], [7.557, 9.902, 7.025], [2.582, 1.996, 8.916], [1.968, 0.699, 1.77], [0.023, 9.67, 6.789], [3.129, 7.12, 3.856], [6.123, 1.203, 4.77], [8.884, 0.327, 4.585], [8.04, 3.17, 3.977], [3.613, 10.466, 10.428], [7.523, 6.795, 7.461], [5.031, 4.0, 3.745], [5.525, 1.112, 1.56], [1.075, 3.806, 7.17], [5.101, 3.16, 10.022], [2.328, 4.614, 10.105], [10.485, 10.261, 0.628], [8.093, 2.663, 9.807], [2.466, 4.865, 5.065], [2.506, 8.699, 1.917], [0.742, 4.372, 2.548], [5.698, 1.339, 7.609], [6.105, 4.039, 6.511], [7.383, 5.89, 4.355], [10.507, 3.736, 5.177], [3.618, 2.724, 6.069], [9.077, 7.826, 2.327], [7.865, 5.812, 10.085], [7.352, 9.764, 2.656], [8.437, 1.868, 6.862], [10.613, 1.805, 8.429], [10.498, 2.804, 0.424], [2.186, 7.251, 9.368], [10.192, 7.725, 9.303], [7.025, 3.656, 1.233], [8.832, 10.581, 9.097], [1.205, 1.272, 5.788], [10.382, 1.792, 2.867], [2.243, 9.297, 4.797], [0.434, 6.716, 3.972]], "Sn": [[9.168, 6.197, 8.461], [1.451, 0.681, 7.728], [6.83, 4.546, 2.995], [9.641, 1.261, 10.187], [4.539, 0.908, 6.007], [4.401, 4.641, 5.686], [4.211, 7.506, 2.16], [1.806, 0.398, 3.964], [1.359, 2.636, 1.768], [3.935, 6.807, 8.333], [1.853, 9.867, 0.43], [9.332, 10.693, 2.591], [0.924, 8.203, 7.89], [6.447, 8.261, 6.68], [7.402, 7.701, 3.331], [8.824, 4.237, 0.23], [6.438, 10.042, 0.794]], "Zn": [[4.524, 10.203, 8.759], [0.597, 5.608, 5.634], [3.75, 1.667, 10.521], [4.324, 2.213, 2.938], [2.322, 5.352, 3.157], [7.567, 5.238, 6.17], [5.695, 10.252, 3.792], [5.567, 3.27, 8.157], [9.258, 9.02, 10.272]]}}, "run_times": ["r²SCAN response to a field in our DFT code, 4 runs (101 to 104 atoms): 28 to 32 s each on one H100."]}